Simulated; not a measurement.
{"formula": "MnNiRuSi", "space_group": "F-43m", "property": "magnetic ground state among collinear orders", "method": {"name": "r²SCAN", "program": "dft", "known_error": "On metals of V to Ni other than oxides and halides in our tests, it told rightly whether a magnet has a net moment or is an antiferromagnet in 82 of 96, made strong magnets' net moments 14% too large on average, and gave moments to 13 of 22 that have no magnetic order. Its competing phases and elements may have used any of our builds. Put on one zero, their energies agreed within 0.13 meV per atom in nine of ten, but about one magnetic run in fifty ended in another state."}, "notes": ["The moments are spins alone, and a site's is that within a sphere whose radius is about 0.4 of its atom's shortest bond.", "The polarisation is averaged over about 0.1 eV.", "Moments that are too large can reverse the polarisation's sign, as they do in iron.", "In our tests r²SCAN made most magnetic metals' net moments too large, a few by over half. A weak moment can be several times too large, and even a large one may not be real."], "caution": "Some of these results are doubtful; see the notes after them.", "values": {"magnetic_order": "ferromagnetic", "kind_of_order_is_decided_in_this_method": true, "net_moment_μB_per_formula_unit": 4.97, "magnetisation_T": 1.18, "site_moments_μB": {"Mn": 3.6, "Ni": 0.81, "Ru": 0.47}, "spin_polarisation_at_fermi_level_percent": 57, "list_of_orders": [{"order": "parallel spins", "energy_meV_per_magnetic_atom": 0}, {"order": "spins opposed in 2/3 of the Mn–Mn pairs at 4.11 Å and none at 5.81 Å", "energy_meV_per_magnetic_atom": 54}, {"order": "spins opposed in 2/3 of the Mn–Mn pairs at 4.11 Å and 1/3 at 5.81 Å", "energy_meV_per_magnetic_atom": 62}, {"order": "spins opposed in 1/3 of the Mn–Mn pairs at 4.11 Å and 1/3 at 5.81 Å", "energy_meV_per_magnetic_atom": 68}]}, "structure": {"cell": {"a": 5.814}, "sites": [["Mn", "4a", 0, 0, 0], ["Ni", "4c", 0.25, 0.25, 0.25], ["Ru", "4d", 0.75, 0.75, 0.75], ["Si", "4b", 0.5, 0.5, 0.5]], "relaxed_in": "r²SCAN", "starting_structure": "a calculated one from the Open Quantum Materials Database"}, "ground_state": {"method": "r²SCAN", "program": "dft", "energy_above_hull_meV_per_atom": 71}, "notes_on_the_results": {"notes": ["By their coarse meshes of k-points, the list's energies can be several meV off.", "This is the lowest state found from six collinear starts. The list's distances and energies, per Mn or Ni atom, are from rougher runs with fewer k-points, on the structure relaxed from parallel spins. One opposed order ends in a cell of another shape, which differs from this one by a strain of up to 9%, and lies 19.0 meV per Mn or Ni atom above this state. That isn't a coupling of the spins. The list leaves out further states, from +80 up.", "The minority spin has a gap of 0.35 eV, with the Fermi level within 0.05 eV of its upper edge."]}}